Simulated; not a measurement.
{"formula": "Sc5Pd2", "space_group": "Cccm", "property": "electric field gradients and quadrupole couplings", "method": {"name": "r²SCAN", "program": "our DFT code", "known_error": "In our tests on 74 crystals, 83 quadrupole couplings of various elements lay typically 10% from the measured ones, and within 25% four times in five, though small ones can be far off."}, "notes": ["The gradients are for atoms at rest. Vzz is the tensor's principal value of largest size. A coupling is the size of eQVzz/h, for the isotope's tabulated quadrupole moment Q (Stone, IAEA, INDC(NDS)-0833, 2021). A site's number counts its element's sites in the structure's order.", "The gradient at Pd is what is left of large parts that cancel. In our repeats of gradients over 0.3 × 10²¹ V/m² that passed our other checks, our DFT code's and VASP's sizes differed by over a quarter at 3 of 36 sites of Pd and 12 of 55 of Pt."], "caution": "Some of these results are doubtful; see the notes after them.", "values": {"sites": {"Sc1": {"Vzz_1e21_V_per_m2": 1.38, "asymmetry": 0.8, "Vzz_axis": "along a", "isotope": "45Sc", "quadrupole_coupling_size_MHz": 7.33, "highest_NQR_line_MHz": 1.46}, "Sc2": {"Vzz_1e21_V_per_m2": -2.16, "asymmetry": 0.05, "Vzz_axis": "at 32° to its shortest bond (to Pd)", "isotope": "45Sc", "quadrupole_coupling_size_MHz": 11.5, "highest_NQR_line_MHz": 2.46}, "Sc3": {"Vzz_1e21_V_per_m2": 1.62, "asymmetry": 0.19, "Vzz_axis": "at 73° to its shortest bond (to Pd)", "isotope": "45Sc", "quadrupole_coupling_size_MHz": 8.61, "highest_NQR_line_MHz": 1.84}, "Pd": {"Vzz_1e21_V_per_m2": 11.2, "asymmetry": 0.67, "isotope": "105Pd", "quadrupole_coupling_size_MHz": 178, "highest_NQR_line_MHz": 49.9}}}, "structure": {"cell": {"a": 6.607, "b": 13.806, "c": 6.389}, "sites": [["Sc", "4a", 0, 0, 0.25], ["Sc", "8h", 0, 0.2265, 0.25], ["Sc", "8l", 0.1468, 0.41, 0], ["Pd", "8l", 0.2446, 0.6218, 0]], "relaxed_in": "r²SCAN", "starting_structure": "a calculated one from the Alexandria database"}, "ground_state": {"method": "r²SCAN", "program": "our DFT code", "energy_above_hull_meV_per_atom": 40, "magnetic_order": "none"}, "notes_on_the_results": {"notes": ["At Pd, a coarser mesh of k-points may change the gradient by up to a quarter, or by 0.04 × 10²¹ V/m² where it is small.", "Where the asymmetry is near 1, Vzz's sign and axis say little."]}, "run_times": {"this_property": ["Our DFT code, r²SCAN single point with electric field gradients, 2 runs (14 atoms): 13 s (336 k-points) and 21 s (720 k-points) on 16 vCPUs (AMD EPYC)."]}}